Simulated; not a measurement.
{"formula": "Pb2MnO4", "space_group": "P-42_1c", "property": "relaxed structure and ground state", "method": {"name": "optB86b-vdW", "program": "VASP 6.6.1", "in_general": "The crystal is relaxed with density functional theory in VASP, a plane-wave PAW code, using optB86b-vdW, a nonlocal van der Waals functional, with spin. DFT starts from a learned potential's guess (PET-MAD or PET-OMat) where that lies near the starting structure, and from the starting structure too where the guess goes far. A few collinear magnetic orders are tried wherever a moment survives, and the relaxation keeps the starting symmetry unless such an order lowers it. All this is at 0 K, for perfectly ordered crystals, without zero-point energy, spin–orbit coupling or a Hubbard U. VASP gives the energies, forces and stresses, and our own optimiser moves the atoms and the cell, with the stress corrected for the finite cutoff.", "caveats": ["Spin–orbit coupling, which is left out, may narrow or close this gap. In our tests on 186 insulators with lead, pooled over methods from PBE and r²SCAN to hybrids and G₀W₀, it took 0.3 eV off the gap in the median, and up to 1.4.", "This functional's exchange is a GGA's, which makes a magnetic insulator's gap far too narrow, or closes it. In our test rev-vdW-DF2 gave NiCl₂ 1.0 eV, where HSE06 gave 4.2."]}, "notes": ["This functional's exchange is a GGA's, which makes a magnetic insulator's gap far too narrow, or closes it. In our test rev-vdW-DF2 gave NiCl₂ 1.0 eV, where HSE06 gave 4.2."], "values": {"volume_Å3_per_atom": 15.13, "density_g_per_cm3": 8.36, "formation_energy_eV_per_atom": -1.53, "band_gap_eV": 1.4, "least_direct_gap_eV": 1.42, "magnetic_order": "antiferromagnetic", "net_spin_moment_μB_per_formula_unit": 0.0, "largest_atomic_spin_moment_μB": 2.33}, "structure": {"cell": {"a": 12.821, "c": 5.153}, "sites": [["Pb", "8e", 0.0077, 0.3313, 0.2073], ["Pb", "8e", 0.0802, 0.1216, 0.7587], ["Mn", "8e", 0.1939, 0.7713, 0.7598], ["O", "8e", 0.0588, 0.7713, 0.8974], ["O", "8e", 0.0865, 0.1834, 0.3399], ["O", "8e", 0.1421, 0.7219, 0.4331], ["O", "8e", 0.1757, 0.2588, 0.9288]], "relaxed_in": "optB86b-vdW", "starting_structure": "a measured one from the Crystallography Open Database", "before_relaxation": {"space_group": "P-42_1c", "cell": {"a": 12.773, "c": 5.142}, "sites": [["Pb", "8e", 0.007, 0.3308, 0.2039], ["Pb", "8e", 0.0776, 0.1221, 0.7563], ["Mn", "8e", 0.1959, 0.7719, 0.7633], ["O", "8e", 0.055, 0.772, 0.928], ["O", "8e", 0.082, 0.186, 0.38], ["O", "8e", 0.138, 0.713, 0.445], ["O", "8e", 0.165, 0.251, 0.945]]}}, "measured": ["Measured at an unlisted temperature: a = 12.773 Å and c = 5.142 Å (Teichert and Müller-Buschbaum, Zeitschrift für anorganische und allgemeine Chemie, 1991; COD 2002499). The relaxed volume is 1.0% larger. In the measured cell, the relaxed fractional coordinates put every atom within 0.22 Å of its measured place. One Pb atom's 3 nearest O in the measured crystal lie at a mean of 2.22 Å, and in the relaxed one the same atoms lie at a mean of 2.33 Å. One Mn atom's 6 nearest O in the measured crystal lie at a mean of 1.97 Å, and in the relaxed one the same atoms lie at a mean of 1.91 Å. Either the calculation or the measurement may be at fault, since published coordinates are often much less sure than the cell."], "notes_on_the_results": {"notes": ["Relaxed Pb₂MnO₄: space group P-42_1c, 56 atoms in the primitive cell, 15.13 Å³ per atom, 8.36 g/cm³", "Neighbours: Pb1 has 4 O (3 at 2.24 to 2.35 and 1 at 2.75 Å) [PbO₄, all to one side, with angles of 62 to 143°; 2 more O at 3.20 to 3.28 Å]. Pb2 has 5 O (3 at 2.30 to 2.36 and 2 at 2.72 to 2.74 Å) [2 more O at 3.02 to 3.10 Å]. Mn has 6 O at 1.87 to 1.94 Å [MnO₆ octahedron, angles 80 to 101°]. O1 has 1 Mn at 1.87 Å and 3 Pb (1 at 2.24, 1 at 2.36 and 1 at 2.72 Å). O2 has 1 Mn at 1.90 Å and 2 Pb at 2.25 and 2.30 Å. O3 and O4 have 2 Mn at 1.92 to 1.94 Å (99 to 100° apart) and 2 Pb (1 at 2.32 to 2.35 and 1 at 2.74 to 2.75 Å). The shortest Mn–Mn distance is 2.93 Å, Pb–Mn 3.26 Å and Pb–Pb 3.63 Å.", "DFT ends in this structure both from the starting structure and from a learned potential's guess.", "Formation energy: −1.530 eV per atom, from fcc Pb (space group Fm-3m), antiferromagnetic γ-Mn (space group I4/mmm, not its usual form) and O₂ molecules.", "Magnetism: antiferromagnetic, with no net moment. Spins are opposed in all of the Mn–Mn pairs at 2.93 Å. The spins form alternating (001) layers, 2.6 Å apart. The moments within atomic spheres, whose radii are about 0.4 of each atom's shortest bond and so grow with it, are Mn ±2.33, O1 ±0.03 μB. A doubled cell would be over our limit of 80 atoms, so spins that are one cell apart were parallel in every start.", "This is the lowest state found from five collinear starts. On the structure relaxed from parallel spins, rougher runs with fewer k-points give the states these energies in meV per Mn, by the share of Mn–Mn pairs that are opposed: this order (all at 2.93 Å and all at 5.97 Å), −13.2; all at 2.93 Å and none at 5.97 Å, −9.3; none at 2.93 Å and all at 5.97 Å, −6.0; parallel, 0. With each relaxed and with the full k-points, this state lies 14.3 meV per Mn below parallel spins. The list leaves out the state without moments, which lies at +1345.", "Band gap (optB86b-vdW): 1.40 eV, indirect, from a point near k = (0.33, 0, 0) to a point near k = (0.01, 0.01, 0.39). The least direct gap is 1.42 eV, at a point near k = (0, 0, 0.37). Spin–orbit coupling, which is left out, may narrow or close this gap. In our tests on 186 insulators with lead, pooled over methods from PBE and r²SCAN to hybrids and G₀W₀, it took 0.3 eV off the gap in the median, and up to 1.4. Here k is in the reciprocal axes of the conventional cell."]}, "run_times": {"this_calculation": ["The learned potential PET-OMat, first guess at the structure, which DFT may not use (56 atoms): 12 s on 4 vCPUs (AMD EPYC).", "VASP, optB86b-vdW single point, 9 runs (56 atoms): from 7.1 min (6 k-points, spin-polarised, light settings) to 33 min (24 k-points, spin-polarised) on 32 vCPUs, summing to 2.2 h.", "The learned potential PET-OMat, finite-difference Hessian to precondition DFT's relaxation, 3 runs (56 atoms): 23 to 25 s each on 4 vCPUs (AMD EPYC), summing to 72 s.", "VASP, optB86b-vdW relaxation, 3 runs (56 atoms, spin-polarised): from 52 min (6 k-points, 4 steps) to 94 min (6 k-points, 8 steps) on 32 vCPUs, summing to 3.6 h.", "VASP, optB86b-vdW single point with band energies (56 atoms, 24 k-points, bands at 122 k-points, spin-polarised): 8.3 h on 32 vCPUs (Intel Xeon).", "Together these used 452 vCPU-hours."]}}